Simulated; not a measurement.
{"formula": "ScPt3", "space_group": "Pm-3m", "property": "plasma frequency and Fermi velocity", "method": {"name": "r²SCAN", "program": "The DFT code and BoltzTraP2 26.3.1", "known_error": "In our tests on 28 metals, its plasma frequencies missed the measured ones by 13% in the median and were mostly too high, most of all in the magnets Fe and FeSn, at 1.7 and 2.6 times the measured."}, "notes": ["BoltzTraP2 interpolated the bands from 728 irreducible k-points. The sums over the Fermi surface are at 300 K, without spin–orbit coupling. The plasma frequency is Drude's, unscreened. All electrons are taken to have one mean free path λ, which isn't calculated. Correlations that make electrons heavier are left out."], "values": {"plasma_frequency_eV": 4.93, "rms_fermi_velocity_1e5_m_per_s": 4.44, "resistivity_times_mean_free_path_1e-16_ohm_m2": 10.2}, "structure": {"cell": {"a": 3.978}, "sites": [["Sc", "1a", 0, 0, 0], ["Pt", "3c", 0, 0.5, 0.5]], "relaxed_in": "r²SCAN", "starting_structure": "a measured one from the Crystallography Open Database"}, "ground_state": {"method": "r²SCAN", "program": "dft", "energy_above_hull_meV_per_atom": 0, "magnetic_order": "none"}, "run_times": {"this_property": ["r²SCAN single point with band energies, 7 runs (4 atoms, 686 k-points): from 4 s (bands at 55 k-points) to 11 s (bands at 728 k-points) on 4 vCPUs, summing to 50 s.", "BoltzTraP2, band interpolation and Boltzmann transport, 4 runs (4 atoms, 7 bands): from 11 s (55 irreducible k-points) to 18 s (728 irreducible k-points) on 4 vCPUs (Intel Xeon), summing to 59 s.", "Together these used 7.3 vCPU-minutes."]}}